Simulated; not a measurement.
{"material": "amorphous NbTaO₅ on Si", "family": "amorphous insulators on silicon, germanium and other cubic channels", "design": {"channel": "Si", "host": "Nb", "guest": "Ta", "share": 0.5, "nitrogen": 0}, "what": "one periodic stack of amorphous NbTaO₅ and Si(001), with two interfaces", "formula": "Nb16Ta16O96Si88", "method": "A stack is periodic, with two abrupt interfaces on Si(001), and has no native oxide, interlayer, hydrogen or fixed charge. The insulator has just enough extra anions to take the electrons of the faces' cut bonds. The insulator was melted and quenched between the faces by the learned potential PET-MAD, with every mass set to 25 u, under restraints that keep the channel whole, its back bonds free of anions, the anions apart and the film unpolarised. Then r²SCAN relaxed it for up to about eight steps at one k-point, with the channel's inner planes held, and lined up the two sides by the potentials at their atoms. The insulator's edges are medians over 6 cells of the glass alone, which PET-MAD quenched and r²SCAN relaxed. They are from PBE0 with 1/ε∞ of exact exchange, in one snapshot of PET-MAD's zero-point and 300 K vibrations. The channel's edges are HSE06's at r²SCAN's lattice, with the valence edge raised as spin–orbit coupling raises r²SCAN's. The code is our DFT code, but for the channel's lattice and spin–orbit shift and the glass's ε∞, which are VASP's.", "check_against_measurements": {"summary": "This method failed its check, against internal photoemission from one group on 12 channels and photoemission from seven groups on silicon. Between channels, a change in the insulator's conduction edge over the channel's valence edge was 0.68 eV off (root mean square), where 0.5 was allowed and predicting no change gives 0.70. A change of insulator was 0.69 eV off for electrons, against 0.64, and 0.87 for holes, against 0.92. Without silica, both were about twice as far off as predicting no change. Against internal photoemission, the conduction edges of insulators other than silica lay 0.5 eV too low on silicon, on average, and 0.5 eV too high on germanium. Barriers for holes were 0.7 eV too high on average, and Al₂O₃'s and HfO₂'s on silicon 0.9 to 2.3 eV too high. Nine of the alloy channels weren't compared, SiGe among them. The channel's gap, which the barrier for electrons subtracts, is unchecked, as are the density, the permittivity and the bonds.", "properties": {}}, "caveats": ["The potential feels no long-range field, and it sets where the ions near the interface end up, and so the interface's dipole. Melting eight pairs again in r²SCAN moved their mean barriers by up to 0.7 eV, and the standard errors leave that out.", "A stack has a gap if r²SCAN gives it over 0.3 eV at its one k-point. The others are averaged in, and the mean is unsound if they are the majority.", "By our own rule, a cell is partly crystallised if its cations' strongest Bragg peak is over half a perfect crystal's. Glassy ones have 0.15 to 0.4 of it, and some lie between.", "The hybrid's gaps of these glasses can miss those of real films by about 2 eV either way. Silica's is 9.9 eV against a measured 8.9 (Afanas'ev and Stesmans, 2000)."], "against_photoemission": "This very pair wasn't compared. In the check's Ta₂O₅ on Si, the barrier for holes is 0.53 eV above one group's measured value. This design may miss by another amount.", "this_stack": {"electron_barrier_ev": 0.257, "hole_barrier_ev": 3.714, "r2scan_gap_at_one_k_point_ev": 0.478}, "mean_of_all_stacks": {"electron_barrier_ev": 0.325, "hole_barrier_ev": 3.646, "percent_with_a_gap": 60.0}, "partly_crystallised": false, "strongest_bragg_peak_of_the_cations": 0.224, "mean_atom_of_the_channel_faces": {"bonds_to_insulator_anions": 2.0, "bonds_to_insulator_cations": 0.0, "bonds_along_the_face": 0.0, "share_with_under_four_bonds": 0.0}, "largest_force_left_ev_angstrom": 0.115, "quench_ps": 14.1, "structure_from_learned_potential": {"lattice_angstrom": [[10.88, 0.0, 0.0], [0.0, 10.88, 0.0], [0.0, 0.0, 32.654]], "sites_fractional": [["Si", 0.0201, 0.9991, 0.4286], ["Si", 0.2208, 0.211, 0.4177], ["Si", 0.9745, 0.4912, 0.4134], ["Si", 0.2707, 0.7664, 0.417], ["Si", 0.4663, 0.9801, 0.4144], ["Si", 0.7732, 0.284, 0.4235], ["Si", 0.5319, 0.526, 0.4206], ["Si", 0.7226, 0.7482, 0.4148], ["Si", 0.1219, 0.3713, 0.3784], ["Si", 0.3655, 0.123, 0.3728], ["Si", 0.123, 0.8741, 0.3759], ["Si", 0.3773, 0.6192, 0.3781], ["Si", 0.6292, 0.3786, 0.3775], ["Si", 0.8768, 0.1233, 0.3811], ["Si", 0.6175, 0.8834, 0.3733], ["Si", 0.8646, 0.6309, 0.3736], ["Si", 0.9965, 0.2469, 0.3353], ["Si", 0.2446, 0.9955, 0.3321], ["Si", 0.9991, 0.7503, 0.3339], ["Si", 0.2499, 0.4963, 0.3358], ["Si", 0.5009, 0.2521, 0.3352], ["Si", 0.7522, 0.0067, 0.335], ["Si", 0.4966, 0.7477, 0.3337], ["Si", 0.7473, 0.4997, 0.3325], ["Si", 0.125, 0.125, 0.2915], ["Si", 0.375, 0.375, 0.2915], ["Si", 0.125, 0.625, 0.2915], ["Si", 0.375, 0.875, 0.2915], ["Si", 0.625, 0.125, 0.2915], ["Si", 0.875, 0.375, 0.2915], ["Si", 0.625, 0.625, 0.2915], ["Si", 0.875, 0.875, 0.2915], ["Si", 0.0, 0.0, 0.2499], ["Si", 0.25, 0.25, 0.2499], ["Si", 0.0, 0.5, 0.2499], ["Si", 0.25, 0.75, 0.2499], ["Si", 0.5, 0.0, 0.2499], ["Si", 0.75, 0.25, 0.2499], ["Si", 0.5, 0.5, 0.2499], ["Si", 0.75, 0.75, 0.2499], ["Si", 0.125, 0.375, 0.2082], ["Si", 0.375, 0.125, 0.2082], ["Si", 0.125, 0.875, 0.2082], ["Si", 0.375, 0.625, 0.2082], ["Si", 0.625, 0.375, 0.2082], ["Si", 0.875, 0.125, 0.2082], ["Si", 0.625, 0.875, 0.2082], ["Si", 0.875, 0.625, 0.2082], ["Si", 0.0, 0.25, 0.1666], ["Si", 0.25, 0.0, 0.1666], ["Si", 0.0, 0.75, 0.1666], ["Si", 0.25, 0.5, 0.1666], ["Si", 0.5, 0.25, 0.1666], ["Si", 0.75, 0.0, 0.1666], ["Si", 0.5, 0.75, 0.1666], ["Si", 0.75, 0.5, 0.1666], ["Si", 0.125, 0.125, 0.1249], ["Si", 0.375, 0.375, 0.1249], ["Si", 0.125, 0.625, 0.1249], ["Si", 0.375, 0.875, 0.1249], ["Si", 0.625, 0.125, 0.1249], ["Si", 0.875, 0.375, 0.1249], ["Si", 0.625, 0.625, 0.1249], ["Si", 0.875, 0.875, 0.1249], ["Si", 0.9963, 0.0007, 0.0831], ["Si", 0.2497, 0.2538, 0.0828], ["Si", 0.9979, 0.4988, 0.0836], ["Si", 0.2476, 0.7566, 0.0835], ["Si", 0.4946, 0.0031, 0.0829], ["Si", 0.7472, 0.2545, 0.0823], ["Si", 0.4965, 0.5001, 0.0831], ["Si", 0.748, 0.755, 0.0835], ["Si", 0.1226, 0.3765, 0.041], ["Si", 0.3724, 0.1302, 0.0403], ["Si", 0.1227, 0.8803, 0.0407], ["Si", 0.3726, 0.6308, 0.0433], ["Si", 0.6173, 0.3761, 0.0398], ["Si", 0.8725, 0.1267, 0.0417], ["Si", 0.6208, 0.88, 0.042], ["Si", 0.8727, 0.6264, 0.0436], ["Si", 0.016, 0.2306, 0.0001], ["Si", 0.2266, 0.0271, 0.9992], ["Si", 0.0143, 0.732, 0.0022], ["Si", 0.2247, 0.5312, 0.0032], ["Si", 0.512, 0.2334, 0.9958], ["Si", 0.7239, 0.0256, 0.0008], ["Si", 0.5172, 0.7331, 0.0018], ["Si", 0.7257, 0.5263, 0.0027], ["Nb", 0.0616, 0.3123, 0.8639], ["Nb", 0.5123, 0.1446, 0.655], ["O", 0.2784, 0.8705, 0.594], ["O", 0.8769, 0.2791, 0.6392], ["O", 0.6009, 0.1232, 0.8413], ["O", 0.8523, 0.6899, 0.7449], ["O", 0.1661, 0.9348, 0.8224], ["O", 0.9184, 0.057, 0.671], ["O", 0.4616, 0.7869, 0.9594], ["O", 0.2796, 0.0541, 0.5272], ["Ta", 0.0431, 0.3349, 0.7517], ["Ta", 0.3527, 0.3939, 0.9168], ["O", 0.2418, 0.4547, 0.8009], ["O", 0.4959, 0.7844, 0.8755], ["O", 0.8832, 0.5372, 0.6782], ["O", 0.7673, 0.8328, 0.453], ["Ta", 0.4, 0.8982, 0.9178], ["O", 0.2919, 0.482, 0.9627], ["O", 0.7053, 0.2848, 0.4694], ["O", 0.7903, 0.9742, 0.8807], ["O", 0.1275, 0.7435, 0.7348], ["Nb", 0.181, 0.6034, 0.7766], ["O", 0.9803, 0.448, 0.8927], ["O", 0.363, 0.7927, 0.6715], ["O", 0.2746, 0.9618, 0.7334], ["O", 0.9021, 0.7451, 0.5116], ["O", 0.9397, 0.222, 0.884], ["Ta", 0.2577, 0.1347, 0.7295], ["O", 0.3386, 0.0333, 0.8812], ["O", 0.7812, 0.9616, 0.9601], ["O", 0.1323, 0.1011, 0.4366], ["Ta", 0.3952, 0.1472, 0.4948], ["O", 0.8289, 0.9189, 0.6076], ["O", 0.4697, 0.65, 0.6148], ["O", 0.0947, 0.0684, 0.5987], ["O", 0.6547, 0.7741, 0.802], ["O", 0.0882, 0.6597, 0.8241], ["Nb", 0.0362, 0.1626, 0.6423], ["O", 0.3169, 0.6132, 0.7384], ["O", 0.7378, 0.4834, 0.8808], ["O", 0.6737, 0.0841, 0.6637], ["Ta", 0.4328, 0.828, 0.6152], ["O", 0.4442, 0.0083, 0.6316], ["O", 0.5036, 0.2801, 0.6222], ["O", 0.0212, 0.5808, 0.4497], ["O", 0.7575, 0.6715, 0.5734], ["O", 0.0017, 0.9728, 0.5333], ["O", 0.7175, 0.8834, 0.7153], ["O", 0.3032, 0.2469, 0.4602], ["Nb", 0.6318, 0.4003, 0.5074], ["O", 0.4094, 0.1805, 0.6999], ["O", 0.1141, 0.3254, 0.639], ["O", 0.5404, 0.4605, 0.5571], ["Ta", 0.0699, 0.6994, 0.4906], ["O", 0.4474, 0.2824, 0.9539], ["O", 0.1009, 0.1699, 0.7555], ["O", 0.5163, 0.5175, 0.9198], ["O", 0.9918, 0.8292, 0.8835], ["O", 0.6227, 0.1318, 0.988], ["Nb", 0.2833, 0.0655, 0.8289], ["Nb", 0.8455, 0.3662, 0.9184], ["O", 0.9047, 0.3253, 0.7201], ["O", 0.736, 0.9352, 0.5336], ["Nb", 0.6181, 0.5976, 0.8866], ["O", 0.6175, 0.5958, 0.726], ["O", 0.2226, 0.7091, 0.4602], ["O", 0.1204, 0.1282, 0.9861], ["Ta", 0.4965, 0.4748, 0.612], ["O", 0.6261, 0.634, 0.9913], ["O", 0.7312, 0.5496, 0.4905], ["O", 0.4814, 0.7931, 0.7493], ["O", 0.026, 0.8631, 0.4591], ["O", 0.9425, 0.2918, 0.9625], ["O", 0.2029, 0.321, 0.9049], ["O", 0.1505, 0.792, 0.5338], ["O", 0.8841, 0.384, 0.4318], ["O", 0.9076, 0.0504, 0.4611], ["O", 0.2002, 0.345, 0.716], ["Ta", 0.7892, 0.9457, 0.6637], ["Nb", 0.4731, 0.7885, 0.817], ["O", 0.7818, 0.4729, 0.9605], ["O", 0.1677, 0.1823, 0.842], ["Ta", 0.6982, 0.833, 0.5801], ["Nb", 0.9859, 0.6687, 0.7025], ["Ta", 0.3995, 0.4536, 0.829], ["O", 0.9467, 0.7834, 0.9618], ["O", 0.5034, 0.2486, 0.5194], ["Nb", 0.5301, 0.4477, 0.7225], ["O", 0.4117, 0.4524, 0.6814], ["O", 0.4755, 0.4104, 0.7739], ["Nb", 0.6899, 0.7444, 0.7472], ["O", 0.63, 0.8461, 0.6353], ["O", 0.3355, 0.1591, 0.7815], ["O", 0.4264, 0.9436, 0.8133], ["O", 0.1195, 0.631, 0.9899], ["O", 0.5189, 0.4619, 0.4664], ["O", 0.6559, 0.3375, 0.708], ["O", 0.7172, 0.2464, 0.9121], ["Ta", 0.6626, 0.0931, 0.8889], ["O", 0.318, 0.5219, 0.8753], ["O", 0.3185, 0.4521, 0.6141], ["O", 0.1282, 0.5774, 0.6704], ["Ta", 0.8408, 0.5675, 0.5337], ["Ta", 0.1585, 0.9538, 0.5559], ["O", 0.4316, 0.3239, 0.8629], ["Nb", 0.845, 0.8502, 0.9179], ["Ta", 0.2225, 0.4382, 0.6633], ["O", 0.5268, 0.847, 0.5656], ["Ta", 0.7952, 0.3908, 0.6714], ["O", 0.658, 0.4627, 0.6403], ["O", 0.2966, 0.9693, 0.96], ["O", 0.617, 0.648, 0.4275], ["O", 0.0072, 0.3487, 0.8084], ["O", 0.7322, 0.7279, 0.9093], ["O", 0.9206, 0.7993, 0.6756], ["Nb", 0.3249, 0.7904, 0.725], ["O", 0.5293, 0.5775, 0.8341], ["O", 0.7789, 0.4118, 0.5476], ["O", 0.5422, 0.0007, 0.9189], ["O", 0.3721, 0.8726, 0.43], ["Nb", 0.1371, 0.7969, 0.8553], ["O", 0.2564, 0.7985, 0.8953], ["O", 0.491, 0.0538, 0.4593], ["O", 0.3108, 0.7206, 0.809], ["Nb", 0.8649, 0.9161, 0.4948], ["O", 0.0505, 0.5212, 0.7483], ["O", 0.0145, 0.5604, 0.5283], ["O", 0.1582, 0.1198, 0.6782]]}, "structure_after_r2scan": {"lattice_angstrom": [[10.88, 0.0, 0.0], [0.0, 10.88, 0.0], [0.0, 0.0, 32.654]], "sites_fractional": [["Si", 0.0142, 0.032, 0.4135], ["Si", 0.2327, 0.2195, 0.4138], ["Si", 0.9815, 0.4813, 0.4125], ["Si", 0.2732, 0.7579, 0.4184], ["Si", 0.4676, 0.9731, 0.4128], ["Si", 0.7711, 0.2819, 0.4185], ["Si", 0.5332, 0.5196, 0.4195], ["Si", 0.7271, 0.7354, 0.4132], ["Si", 0.1304, 0.3745, 0.3757], ["Si", 0.371, 0.1185, 0.3711], ["Si", 0.1214, 0.8695, 0.3798], ["Si", 0.379, 0.6177, 0.3778], ["Si", 0.6275, 0.3776, 0.3754], ["Si", 0.8693, 0.1336, 0.3748], ["Si", 0.6223, 0.8777, 0.3739], ["Si", 0.8718, 0.625, 0.3739], ["Si", 0.0007, 0.2525, 0.333], ["Si", 0.2418, 0.9915, 0.3328], ["Si", 0.0002, 0.7508, 0.3342], ["Si", 0.253, 0.5002, 0.334], ["Si", 0.5012, 0.2506, 0.3338], ["Si", 0.7496, 0.0027, 0.3334], ["Si", 0.4979, 0.747, 0.3335], ["Si", 0.7493, 0.4999, 0.3321], ["Si", 0.125, 0.125, 0.2915], ["Si", 0.375, 0.375, 0.2915], ["Si", 0.125, 0.625, 0.2915], ["Si", 0.375, 0.875, 0.2915], ["Si", 0.625, 0.125, 0.2915], ["Si", 0.875, 0.375, 0.2915], ["Si", 0.625, 0.625, 0.2915], ["Si", 0.875, 0.875, 0.2915], ["Si", 0.0, 0.0, 0.2499], ["Si", 0.25, 0.25, 0.2499], ["Si", 0.0, 0.5, 0.2499], ["Si", 0.25, 0.75, 0.2499], ["Si", 0.5, 0.0, 0.2499], ["Si", 0.75, 0.25, 0.2499], ["Si", 0.5, 0.5, 0.2499], ["Si", 0.75, 0.75, 0.2499], ["Si", 0.125, 0.375, 0.2082], ["Si", 0.375, 0.125, 0.2082], ["Si", 0.125, 0.875, 0.2082], ["Si", 0.375, 0.625, 0.2082], ["Si", 0.625, 0.375, 0.2082], ["Si", 0.875, 0.125, 0.2082], ["Si", 0.625, 0.875, 0.2082], ["Si", 0.875, 0.625, 0.2082], ["Si", 0.0, 0.25, 0.1666], ["Si", 0.25, 0.0, 0.1666], ["Si", 0.0, 0.75, 0.1666], ["Si", 0.25, 0.5, 0.1666], ["Si", 0.5, 0.25, 0.1666], ["Si", 0.75, 0.0, 0.1666], ["Si", 0.5, 0.75, 0.1666], ["Si", 0.75, 0.5, 0.1666], ["Si", 0.125, 0.125, 0.1249], ["Si", 0.375, 0.375, 0.1249], ["Si", 0.125, 0.625, 0.1249], ["Si", 0.375, 0.875, 0.1249], ["Si", 0.625, 0.125, 0.1249], ["Si", 0.875, 0.375, 0.1249], ["Si", 0.625, 0.625, 0.1249], ["Si", 0.875, 0.875, 0.1249], ["Si", 0.9995, 0.998, 0.0832], ["Si", 0.2526, 0.2514, 0.0828], ["Si", 0.0006, 0.4966, 0.0836], ["Si", 0.2507, 0.7536, 0.0836], ["Si", 0.4979, 0.0, 0.0827], ["Si", 0.7504, 0.2513, 0.0824], ["Si", 0.4993, 0.4972, 0.0833], ["Si", 0.7506, 0.7526, 0.0833], ["Si", 0.1272, 0.3749, 0.0407], ["Si", 0.3764, 0.1272, 0.04], ["Si", 0.1273, 0.8775, 0.0407], ["Si", 0.3756, 0.627, 0.0432], ["Si", 0.6223, 0.3737, 0.0398], ["Si", 0.8767, 0.1238, 0.0414], ["Si", 0.6248, 0.877, 0.0409], ["Si", 0.877, 0.6247, 0.0433], ["Si", 0.0247, 0.2255, 0.0011], ["Si", 0.2321, 0.0226, 0.9993], ["Si", 0.0205, 0.7292, 0.0027], ["Si", 0.2283, 0.5294, 0.0026], ["Si", 0.5187, 0.23, 0.997], ["Si", 0.7292, 0.0232, 0.0005], ["Si", 0.5231, 0.7253, 0.0024], ["Si", 0.7322, 0.5223, 0.003], ["Nb", 0.0767, 0.2999, 0.8651], ["Nb", 0.5412, 0.1168, 0.6512], ["O", 0.3151, 0.8407, 0.5905], ["O", 0.9043, 0.2543, 0.6391], ["O", 0.6063, 0.1146, 0.8482], ["O", 0.8815, 0.6649, 0.7458], ["O", 0.1833, 0.9265, 0.8224], ["O", 0.9428, 0.0284, 0.6683], ["O", 0.4638, 0.7722, 0.9592], ["O", 0.2977, 0.0323, 0.5249], ["Ta", 0.0728, 0.313, 0.7527], ["Ta", 0.3627, 0.3888, 0.9178], ["O", 0.2668, 0.4402, 0.7975], ["O", 0.5075, 0.7771, 0.8751], ["O", 0.9088, 0.5103, 0.6787], ["O", 0.7801, 0.8081, 0.4527], ["Ta", 0.4071, 0.8876, 0.9194], ["O", 0.297, 0.4806, 0.9615], ["O", 0.7083, 0.269, 0.4646], ["O", 0.7977, 0.9679, 0.8795], ["O", 0.15, 0.7208, 0.733], ["Nb", 0.2089, 0.5921, 0.7748], ["O", 0.9922, 0.4368, 0.8907], ["O", 0.4053, 0.7837, 0.6707], ["O", 0.2997, 0.9394, 0.7331], ["O", 0.9153, 0.7065, 0.5154], ["O", 0.9586, 0.2058, 0.8842], ["Ta", 0.285, 0.1123, 0.7283], ["O", 0.3554, 0.0187, 0.8796], ["O", 0.7846, 0.9677, 0.9573], ["O", 0.1251, 0.1244, 0.4283], ["Ta", 0.4021, 0.1386, 0.4927], ["O", 0.8697, 0.8783, 0.6073], ["O", 0.4985, 0.623, 0.6168], ["O", 0.1198, 0.0372, 0.5987], ["O", 0.6804, 0.7584, 0.8028], ["O", 0.1146, 0.6544, 0.8212], ["Nb", 0.0608, 0.1343, 0.6415], ["O", 0.3439, 0.5983, 0.7347], ["O", 0.7499, 0.4765, 0.881], ["O", 0.701, 0.0563, 0.6617], ["Ta", 0.467, 0.803, 0.6114], ["O", 0.4805, 0.9865, 0.6228], ["O", 0.5362, 0.2545, 0.6201], ["O", 0.0381, 0.5448, 0.4526], ["O", 0.7841, 0.6271, 0.5777], ["O", 0.0352, 0.9542, 0.5273], ["O", 0.7466, 0.8537, 0.7139], ["O", 0.3093, 0.2399, 0.4583], ["Nb", 0.6434, 0.3838, 0.5047], ["O", 0.4329, 0.1474, 0.6955], ["O", 0.1442, 0.2966, 0.6383], ["O", 0.5604, 0.4423, 0.5575], ["Ta", 0.0915, 0.6628, 0.4936], ["O", 0.4559, 0.2779, 0.9541], ["O", 0.1303, 0.148, 0.7566], ["O", 0.5252, 0.5098, 0.9201], ["O", 0.9976, 0.8221, 0.8818], ["O", 0.6289, 0.1297, 0.9864], ["Nb", 0.3034, 0.0572, 0.828], ["Nb", 0.8581, 0.3612, 0.9201], ["O", 0.9368, 0.3001, 0.7203], ["O", 0.7766, 0.9, 0.5331], ["Nb", 0.6315, 0.5896, 0.8884], ["O", 0.6443, 0.5764, 0.7264], ["O", 0.2405, 0.6843, 0.4605], ["O", 0.126, 0.1228, 0.9848], ["Ta", 0.5248, 0.4503, 0.6124], ["O", 0.632, 0.628, 0.9896], ["O", 0.7418, 0.5304, 0.4909], ["O", 0.5162, 0.7787, 0.7482], ["O", 0.0358, 0.7996, 0.4624], ["O", 0.9559, 0.2883, 0.962], ["O", 0.2146, 0.311, 0.9061], ["O", 0.1674, 0.763, 0.5365], ["O", 0.8865, 0.374, 0.4275], ["O", 0.9295, 0.0135, 0.4545], ["O", 0.2309, 0.3168, 0.7154], ["Ta", 0.814, 0.9139, 0.6613], ["Nb", 0.4982, 0.7777, 0.8169], ["O", 0.7915, 0.4697, 0.9604], ["O", 0.1982, 0.1811, 0.8408], ["Ta", 0.7399, 0.7954, 0.5776], ["Nb", 0.0134, 0.6412, 0.7022], ["Ta", 0.4188, 0.4424, 0.8295], ["O", 0.9524, 0.7845, 0.9621], ["O", 0.5115, 0.2368, 0.5177], ["Nb", 0.5596, 0.4259, 0.7237], ["O", 0.4421, 0.4235, 0.6824], ["O", 0.5023, 0.3953, 0.775], ["Nb", 0.7205, 0.7217, 0.7486], ["O", 0.6658, 0.8233, 0.6328], ["O", 0.365, 0.1411, 0.7792], ["O", 0.447, 0.9308, 0.8113], ["O", 0.1236, 0.6284, 0.9875], ["O", 0.5263, 0.4516, 0.4648], ["O", 0.6862, 0.3155, 0.7108], ["O", 0.7344, 0.2402, 0.9137], ["Ta", 0.6735, 0.0828, 0.8948], ["O", 0.329, 0.5115, 0.8735], ["O", 0.3474, 0.4239, 0.6145], ["O", 0.1547, 0.5497, 0.6692], ["Ta", 0.8604, 0.5337, 0.5342], ["Ta", 0.1814, 0.9292, 0.5538], ["O", 0.446, 0.3141, 0.864], ["Nb", 0.8538, 0.8469, 0.9181], ["Ta", 0.2499, 0.4105, 0.6629], ["O", 0.5667, 0.8039, 0.5636], ["Ta", 0.8225, 0.3634, 0.6723], ["O", 0.6868, 0.4333, 0.6411], ["O", 0.3007, 0.963, 0.9592], ["O", 0.6195, 0.6401, 0.4271], ["O", 0.0281, 0.3303, 0.8081], ["O", 0.7421, 0.7238, 0.9098], ["O", 0.9462, 0.7695, 0.6753], ["Nb", 0.3633, 0.7734, 0.7235], ["O", 0.5468, 0.5685, 0.8354], ["O", 0.7898, 0.3749, 0.5422], ["O", 0.549, 0.9876, 0.9224], ["O", 0.3714, 0.869, 0.4297], ["Nb", 0.1444, 0.791, 0.8551], ["O", 0.2648, 0.7883, 0.8939], ["O", 0.4985, 0.0477, 0.4568], ["O", 0.3415, 0.7038, 0.8041], ["Nb", 0.8969, 0.879, 0.4896], ["O", 0.0813, 0.4989, 0.7472], ["O", 0.0321, 0.5213, 0.5315], ["O", 0.1786, 0.0922, 0.6784]]}, "definitions": "The barrier for holes is the channel's valence edge less the insulator's, and that for electrons is the insulator's conduction edge less the channel's. By our own rule, the glass's valence edge passes over one filled level for every 20 anions, which in oxides usually puts it 0.2 to 0.7 eV under the highest, and with nitrogen can put it further. Its conduction edge passes over up to as many empty levels that are spread over fewer than ten atoms.", "run_times": ["r²SCAN and HSE06 on the channel's crystal in our DFT code (8 atoms): 26 s on 16 vCPUs (Intel Xeon).", "melt, quench and vibrations of the glass with PET-MAD, 6 runs (98 atoms): 1,525 to 1,622 s each on 4 vCPUs (AMD EPYC).", "r²SCAN relaxation of the glass in our DFT code, 6 runs (98 atoms): 204 to 607 s each on 16 vCPUs (AMD EPYC, Intel Xeon).", "levels of the glass in our DFT code, once with HSE06 and twice with dielectric-dependent PBE0, 6 runs (98 atoms): 235 to 574 s each on 16 vCPUs (AMD EPYC, Intel Xeon).", "melt and quench of the insulator on the channel with PET-MAD, 10 runs (216 atoms): 1,036 to 6,922 s each on 16 vCPUs (AMD EPYC).", "r²SCAN relaxation of the stack in our DFT code, 10 runs (216 atoms): 163 to 424 s each on 16 vCPUs (AMD EPYC, Intel Xeon)."]}